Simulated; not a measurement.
{"formula": "NbPdAs2", "space_group": "Pnma", "property": "relaxed structure and formation energy", "method": {"name": "r²SCAN", "program": "dft", "known_error": "On compounds other than oxides and halides in our tests, it missed measured formation enthalpies by 0.06 eV per atom and volumes by 1.6% on average. Its competing phases and elements may have used any of our builds. Put on one zero, their energies agreed within 0.13 meV per atom in nine of ten, but about one magnetic run in fifty ended in another state."}, "notes": ["A learned potential took the relaxation's first steps, and DFT finished it. No distortion of lower symmetry was looked for, except any that an order of spins or orbitals brings, so the crystal may be unstable against one.", "The hull is built from a list of measured and predicted phases of these elements, in the same method. Most of those were relaxed by a learned potential and then loosely by DFT, which in a few left the potential's cell as it was.", "In our tests the cohesive energies of 22 transition metals missed by 0.4 eV per atom on average, and a compound carries its elements' errors in proportion.", "The states at the Fermi level are averaged over about 0.1 eV.", "A label such as As1 counts that element's sites, in the structure's order.", "The formation energy is relative to bcc Nb, fcc Pd (ferromagnetic in r²SCAN, unlike the real metal; the moments lower that metal by about 10 meV per Pd atom) and black As (not its usual form).", "Our list of phases has no other structure of this formula, so none was compared."], "structure": {"cell": {"a": 5.855, "b": 3.55, "c": 12.906}, "sites": [["Nb", "4c", 0.0134, 0.25, 0.1699], ["Pd", "4c", 0.0261, 0.25, 0.4086], ["As", "4c", 0.1607, 0.25, 0.7014], ["As", "4c", 0.1749, 0.25, 0.9638]], "relaxed_in": "r²SCAN", "before_relaxation": {"source": "a calculated one from the Alexandria database", "space_group": "Pnma", "cell": {"a": 5.88, "b": 3.582, "c": 12.98}, "sites": [["Nb", "4c", 0.0142, 0.25, 0.17], ["Pd", "4c", 0.0262, 0.25, 0.4085], ["As", "4c", 0.1604, 0.25, 0.702], ["As", "4c", 0.1738, 0.25, 0.9642]]}}, "values": {"formation_energy_eV_per_atom": -0.584, "energy_above_hull_meV_per_atom": 0, "cohesive_energy_eV_per_atom": 4.65, "band_gap_eV": 0.0, "states_at_fermi_level_per_eV_per_atom": 0.28, "unenhanced_sommerfeld_coefficient_mJ_per_K2_per_mol_of_atoms": 0.66, "density_g_per_cm3": 8.65, "volume_Å3_per_atom": 16.76, "magnetic_order": "none", "dimensions_of_bonding": 3, "is_polar": false, "nearest_neighbours_Å": {"Pd–As": 2.52, "Nb–As": 2.64}, "neighbours": {"Nb": "7 As (4 at 2.64, 2 at 2.71 and 1 at 2.82 Å), 3 Pd (1 at 3.03, 1 at 3.08 and 1 at 3.17 Å) and 4 Nb (2 at 3.55 and 2 at 3.58 Å)", "Pd": "5 As (2 at 2.52, 2 at 2.59 and 1 at 2.64 Å), 2 Pd at 2.97 Å and 3 Nb (1 at 3.03, 1 at 3.08 and 1 at 3.17 Å)", "As1": "2 Pd at 2.52 Å and 4 Nb at 2.64 Å", "As2": "3 Pd (2 at 2.59 and 1 at 2.64 Å), 3 Nb (2 at 2.71 and 1 at 2.82 Å) and 2 As at 2.87 Å"}, "lowest_mixture_of_other_formulas": [{"formula": "NbAs", "space_group": "I4_1md", "share_of_atoms": 0.5, "formation_energy_eV_per_atom": -0.792, "structure_is_from": "the Materials Project"}, {"formula": "PdAs2", "space_group": "Pa-3", "share_of_atoms": 0.273, "formation_energy_eV_per_atom": -0.345, "structure_is_from": "the Materials Project"}, {"formula": "Pd7As3", "space_group": "R-3", "share_of_atoms": 0.227, "formation_energy_eV_per_atom": -0.376, "structure_is_by_analogy": true}], "energy_above_that_mixture_meV_per_atom": -9}, "notes_on_the_results": {"notes": ["Through its 7 As, Nb shares faces with 2 Nb and 1 Pd, edges with 4 Nb and 2 Pd, and corners with 4 Nb and 10 Pd. Through its 5 As, Pd shares a face with 1 Nb, edges with 2 Nb and 4 Pd, and corners with 10 Nb.", "The relaxed crystal is itself among the listed phases, one built by analogy with a form of NbNiAs₂.", "No lower state came from starting with parallel spins.", "It has no gap, as the valence and conduction bands overlap, by at least 0.68 eV."]}, "run_times": {"relaxation_and_ground_state": ["The learned potential PET-MAD, first guess at the structure, which DFT may not use (16 atoms): 8 s on 4 vCPUs (AMD EPYC).", "r²SCAN single point, 2 runs (16 atoms): 22 s (112 k-points, light settings) and 29 s (32 k-points, spin-polarised) on 4 vCPUs (Intel Xeon).", "r²SCAN single point, 3 runs (16 atoms): from 10 s (112 k-points, spin-polarised, light settings) to 19 s (330 k-points) on 16 vCPUs, summing to 40 s.", "r²SCAN relaxation, 2 runs (16 atoms): 15 s (140 k-points, 6 steps) and 31 s (330 k-points, 5 steps) on 16 vCPUs.", "r²SCAN single point with band energies, 4 runs (16 atoms, 160 k-points): from 11 s (bands at 22 k-points) to 37 s (bands at 177 k-points) on 16 vCPUs, summing to 96 s.", "Together these used 52 vCPU-minutes."]}}